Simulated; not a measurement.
{"series": "Wet etching of Si(NH₂)₃–CH₂SiH₃, with 3 further water molecules", "what_changes": "the etchant", "about": "These values are gathered from the members' own records, and the series may have further members that aren't given here. A pair of members is compared in the methods that have both. The methods disagree on it if two put it in opposite orders, each by more than any stated margin, and it's otherwise too close to tell if one is within that margin. Signs are counted likewise. A percentage is null where the mean size is within the margin. Agreement between methods doesn't show that they're right.", "quantities": [{"quantity": "the free-energy barrier at 25 °C, in kJ/mol, as the largest rise from the separate reactants, their complex or an intermediate", "methods_and_checks": ["Each cluster is a free molecule, whose name gives the bond that breaks after a dash, or as atoms 1 and 2 of its SMILES, and one step's rate isn't a film's etch rate. The functionals' values are def2-TZVPD single points by PySCF 2.15.1, in SMD water unless another continuum is named, on B3LYP-D4's structures, which a learned potential proposed, and with B3LYP-D4's vibrations. Any CCSD(T) is Psi4 1.11's DLPNO, with MP2's correction to the basis limit and ωB97M-V's solvation. The separate reactants are the cluster alone, and the etchant with its waters, each at 1 mol/L but for water, which is pure. Every method's barrier is along the path whose top is the lowest found by ωB97M-V, though it may start from a minimum beside that path, and every method's highest free energy is on that same path, which needn't be the lowest by the other methods. These calculations missed their check against measurements. ωB97M-V's barriers are 13 kJ/mol (17%) off on average for molecules in water, and order 49 of 53 clearly different pairs rightly, but its differences are about as far off as the measured ones are large. Against films' etch rates it's 27 kJ/mol (30%) off for Si, Ge and their compounds, and 44 (54%) too low for metals' oxides. It orders only 24 of 35 clear pairs of films rightly, and wrongly makes nitride faster than silica in dilute HF, and Ge slower than Si in H₂O₂.", {"for": ["OH⁻", "H₃O⁺ (hydrolysis)"], "about": "Water's own path also runs in such a bath, so a barrier above water's doesn't mean that this etchant slows the step."}]}, {"quantity": "the path's highest free energy above the separate reactants at 25 °C, in kJ/mol", "methods_and_checks": ["Each cluster is a free molecule, whose name gives the bond that breaks after a dash, or as atoms 1 and 2 of its SMILES, and one step's rate isn't a film's etch rate. The functionals' values are def2-TZVPD single points by PySCF 2.15.1, in SMD water unless another continuum is named, on B3LYP-D4's structures, which a learned potential proposed, and with B3LYP-D4's vibrations. Any CCSD(T) is Psi4 1.11's DLPNO, with MP2's correction to the basis limit and ωB97M-V's solvation. The separate reactants are the cluster alone, and the etchant with its waters, each at 1 mol/L but for water, which is pure. Every method's barrier is along the path whose top is the lowest found by ωB97M-V, though it may start from a minimum beside that path, and every method's highest free energy is on that same path, which needn't be the lowest by the other methods. These calculations missed their check against measurements. ωB97M-V's barriers are 13 kJ/mol (17%) off on average for molecules in water, and order 49 of 53 clearly different pairs rightly, but its differences are about as far off as the measured ones are large. Against films' etch rates it's 27 kJ/mol (30%) off for Si, Ge and their compounds, and 44 (54%) too low for metals' oxides. It orders only 24 of 35 clear pairs of films rightly, and wrongly makes nitride faster than silica in dilute HF, and Ge slower than Si in H₂O₂.", {"for": ["OH⁻", "H₃O⁺ (hydrolysis)"], "about": "Water's own path also runs in such a bath, so a barrier above water's doesn't mean that this etchant slows the step."}], "members": [{"member": "water", "ωB97M-V": 104.9, "PBE0-D3(BJ)": 100.6, "r²SCAN-D4": 90.6, "LC-ωPBE-D3(BJ)": 109.9, "ωB97M-V in C-PCM": 115.8}, {"member": "OH⁻", "ωB97M-V": 104.7, "PBE0-D3(BJ)": 103.9, "r²SCAN-D4": 98.6, "LC-ωPBE-D3(BJ)": 120.1, "ωB97M-V in C-PCM": 106.5}, {"member": "H₃O⁺ (hydrolysis)", "ωB97M-V": 53.4, "PBE0-D3(BJ)": 47.5, "r²SCAN-D4": 34.4, "LC-ωPBE-D3(BJ)": 54.4, "ωB97M-V in C-PCM": 56.9}, {"member": "HF", "ωB97M-V": 71.7, "PBE0-D3(BJ)": 72.0, "r²SCAN-D4": 60.8, "LC-ωPBE-D3(BJ)": 81.0, "ωB97M-V in C-PCM": 79.7}, {"member": "F⁻", "ωB97M-V": 144.9, "PBE0-D3(BJ)": 146.7, "r²SCAN-D4": 136.8, "LC-ωPBE-D3(BJ)": 162.6, "CCSD(T)": 148.9, "ωB97M-V in C-PCM": 147.6}, {"member": "HF₂⁻", "ωB97M-V": 102.6, "PBE0-D3(BJ)": 102.6, "r²SCAN-D4": 87.6, "LC-ωPBE-D3(BJ)": 113.4, "ωB97M-V in C-PCM": 114.8}], "agreement": {"margin": 4.0, "all methods": {"on_each_member's_sign": {"agree": 6, "disagree": 0}, "on_each_pair's_order": {"agree": 12, "disagree": 2, "too_close_to_tell": 1}}, "PBE0-D3(BJ) against ωB97M-V": {"on_each_member's_sign": {"agree": 6, "disagree": 0}, "on_each_pair's_order": {"agree": 12, "disagree": 0, "too_close_to_tell": 3}, "mean_difference": -1.48, "mean_absolute_difference_as_percent_of_the_mean_size": 2.3, "mean_absolute_difference_in_changes_between_members_as_percent_of_their_mean_size": 9.5}, "r²SCAN-D4 against ωB97M-V": {"on_each_member's_sign": {"agree": 6, "disagree": 0}, "on_each_pair's_order": {"agree": 12, "disagree": 0, "too_close_to_tell": 3}, "mean_difference": -12.2, "mean_absolute_difference_as_percent_of_the_mean_size": 12.6, "mean_absolute_difference_in_changes_between_members_as_percent_of_their_mean_size": 15.8}, "LC-ωPBE-D3(BJ) against ωB97M-V": {"on_each_member's_sign": {"agree": 6, "disagree": 0}, "on_each_pair's_order": {"agree": 12, "disagree": 0, "too_close_to_tell": 3}, "mean_difference": 9.87, "mean_absolute_difference_as_percent_of_the_mean_size": 10.2, "mean_absolute_difference_in_changes_between_members_as_percent_of_their_mean_size": 20.8}, "ωB97M-V in C-PCM against ωB97M-V": {"on_each_member's_sign": {"agree": 6, "disagree": 0}, "on_each_pair's_order": {"agree": 12, "disagree": 0, "too_close_to_tell": 3}, "mean_difference": 6.52, "mean_absolute_difference_as_percent_of_the_mean_size": 6.7, "mean_absolute_difference_in_changes_between_members_as_percent_of_their_mean_size": 14.5}}}, {"quantity": "the free energy of the whole reaction with the neutral reagent, between separate molecules with no explicit water at 25 °C, in kJ/mol", "methods_and_checks": ["Each cluster is a free molecule, whose name gives the bond that breaks after a dash, or as atoms 1 and 2 of its SMILES, and one step's rate isn't a film's etch rate. The functionals' values are def2-TZVPD single points by PySCF 2.15.1, in SMD water unless another continuum is named, on B3LYP-D4's structures, which a learned potential proposed, and with B3LYP-D4's vibrations. Any CCSD(T) is Psi4 1.11's DLPNO, with MP2's correction to the basis limit and ωB97M-V's solvation. The separate reactants are the cluster alone, and the etchant with its waters, each at 1 mol/L but for water, which is pure.", "Against eight measured equilibria, ωB97M-V's net reactions are 28 kJ/mol (109%) too favourable for the four in which HF replaces a borate's OH, and 6 (47%) off on average for the rest.", {"for": ["HF"], "about": "Against the NBS tables (Wagman et al., J. Phys. Chem. Ref. Data 11, Suppl. 2, 1982), ωB97M-V in SMD hydrates a lone HF 14 kJ/mol (43%) too weakly, and a water 4 kJ/mol (16%) too strongly, which by itself makes the side with HF too high."}], "members": [{"member": "water", "ωB97M-V": -101.9, "PBE0-D3(BJ)": -94.9, "r²SCAN-D4": -105.5, "LC-ωPBE-D3(BJ)": -95.4, "CCSD(T)": -101.1, "ωB97M-V in C-PCM": -106.7}, {"member": "HF", "ωB97M-V": -148.0, "PBE0-D3(BJ)": -139.4, "r²SCAN-D4": -152.6, "LC-ωPBE-D3(BJ)": -141.3, "CCSD(T)": -145.9, "ωB97M-V in C-PCM": -149.8}], "agreement": {"margin": 4.0, "all methods": {"on_each_member's_sign": {"agree": 2, "disagree": 0}, "on_each_pair's_order": {"agree": 1, "disagree": 0}}, "PBE0-D3(BJ) against ωB97M-V": {"on_each_member's_sign": {"agree": 2, "disagree": 0}, "on_each_pair's_order": {"agree": 1, "disagree": 0}, "mean_difference": 7.8, "mean_absolute_difference_as_percent_of_the_mean_size": 6.2, "mean_absolute_difference_in_changes_between_members_as_percent_of_their_mean_size": 3.5}, "r²SCAN-D4 against ωB97M-V": {"on_each_member's_sign": {"agree": 2, "disagree": 0}, "on_each_pair's_order": {"agree": 1, "disagree": 0}, "mean_difference": -4.1, "mean_absolute_difference_as_percent_of_the_mean_size": 3.3, "mean_absolute_difference_in_changes_between_members_as_percent_of_their_mean_size": 2.2}, "LC-ωPBE-D3(BJ) against ωB97M-V": {"on_each_member's_sign": {"agree": 2, "disagree": 0}, "on_each_pair's_order": {"agree": 1, "disagree": 0}, "mean_difference": 6.6, "mean_absolute_difference_as_percent_of_the_mean_size": 5.3, "mean_absolute_difference_in_changes_between_members_as_percent_of_their_mean_size": 0.4}, "CCSD(T) against ωB97M-V": {"on_each_member's_sign": {"agree": 2, "disagree": 0}, "on_each_pair's_order": {"agree": 1, "disagree": 0}, "mean_difference": 1.45, "mean_absolute_difference_as_percent_of_the_mean_size": 1.2, "mean_absolute_difference_in_changes_between_members_as_percent_of_their_mean_size": 2.8}, "ωB97M-V in C-PCM against ωB97M-V": {"on_each_member's_sign": {"agree": 2, "disagree": 0}, "on_each_pair's_order": {"agree": 1, "disagree": 0}, "mean_difference": -3.3, "mean_absolute_difference_as_percent_of_the_mean_size": 2.6, "mean_absolute_difference_in_changes_between_members_as_percent_of_their_mean_size": 6.5}}}]}